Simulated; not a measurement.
{"formula": "PbO2", "space_group": "P4_2/mnm", "property": "relaxed structure and ground state", "method": {"name": "r²SCAN+D3", "program": "dft", "in_general": "The crystal is relaxed with density functional theory in a plane-wave PAW code, using r²SCAN+D3, with spin. That is r²SCAN, a meta-GGA functional, with the D3(BJ) correction for dispersion forces. DFT starts from a learned potential's guess (PET-MAD or PET-OMat) where that lies near the starting structure, and from the starting structure too where the guess goes far. A few collinear magnetic orders are tried wherever a moment survives, and the relaxation keeps the starting symmetry unless such an order lowers it. All this is at 0 K, for perfectly ordered crystals, without zero-point energy, spin–orbit coupling or a Hubbard U. D3 adds an attraction between pairs of atoms, whose strength goes by their elements and their numbers of neighbours. It is used with Becke–Johnson damping and without its three-body term. D4 has one, but its pair terms differ too, since they depend on charges and have other fitted numbers. In the binding between layers, chains or molecules, that difference outweighed the triples in about half of 38 crystals that we compared. For some elements the pairs' strength can change abruptly with the number of neighbours, which put steps of up to 75 meV per atom in the energies of their measured crystals as we scaled the cells. Such steps turned up with Cr, Mn, Fe, Co, Ni, Ge, Mo, Tc, Ru, Pd, In, Sn, W, Re, Tl and Pb, though seldom with some of them."}, "notes": ["The dispersion term of r²SCAN+D3 can change abruptly with an atom's number of neighbours. As we scaled measured crystals' cells, this put steps of up to 6 meV per atom in the energies of some with Pb. We didn't check this crystal or its elements' references for such a step. One could make its cell and energy wrong."], "structure": {"cell": {"a": 4.966, "c": 3.402}, "sites": [["Pb", "2a", 0, 0, 0], ["O", "4f", 0.3071, 0.3071, 0]], "relaxed_in": "r²SCAN+D3", "starting_structure": "a measured one from the Crystallography Open Database", "before_relaxation": {"space_group": "P4_2/mnm", "cell": {"a": 4.958, "c": 3.388}, "sites": [["Pb", "2a", 0, 0, 0], ["O", "4f", 0.3072, 0.3072, 0]]}}, "values": {"volume_Å3_per_atom": 13.98, "density_g_per_cm3": 9.47, "formation_energy_eV_per_atom": -1.0, "band_gap_eV": 0.0, "magnetic_order": "none"}, "measured": ["Measured at an unlisted temperature: a = 4.958 Å and c = 3.388 Å (Bolzan et al., Acta Crystallographica B, 1997; COD 9014175). The relaxed volume is 0.7% larger. In the measured cell, the relaxed fractional coordinates put every atom within 0.01 Å of its measured place."], "notes_on_the_results": {"notes": ["Relaxed PbO₂: space group P4_2/mnm, 6 atoms in the primitive cell, 13.98 Å³ per atom, 9.47 g/cm³", "Neighbours: Pb has 6 O (2 at 2.16 and 4 at 2.17 Å) [PbO₆ octahedron, angles 77 to 103°]. O has 3 Pb (1 at 2.16 and 2 at 2.17 Å). The shortest Pb–Pb distance is 3.40 Å.", "Formation energy: −1.000 eV per atom, from fcc Pb (space group Fm-3m) and O₂ molecules.", "Magnetism: no moments survive from a start with parallel spins.", "Band gap (r²SCAN+D3): none, or under 0.05 eV, as the valence and conduction bands touch or nearly do. The density of states at the Fermi level, averaged over about 0.1 eV, is 0.04 per eV per atom."]}, "run_times": {"this_calculation": ["r²SCAN+D3 single point, 5 runs (6 atoms): from 5 s (128 k-points, light settings) to 12 s (980 k-points) on 4 vCPUs (Intel Xeon), summing to 35 s.", "r²SCAN+D3 relaxation (6 atoms, 192 k-points, 6 steps): 9 s on 4 vCPUs (Intel Xeon).", "r²SCAN+D3 single point with band energies, 3 runs (6 atoms, 504 k-points): from 7 s (bands at 26 k-points) to 12 s (bands at 250 k-points) on 4 vCPUs (Intel Xeon), summing to 27 s.", "r²SCAN+D3 single point with band energies (6 atoms, 504 k-points, bands at 776 k-points): 8 s on 16 vCPUs (AMD EPYC).", "s-dftd3, D3 dispersion energies at several volumes (6 atoms): 1 s on 4 vCPUs (Intel Xeon).", "Together these used 6.9 vCPU-minutes."]}}